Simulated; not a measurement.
{"formula": "MnIn2Se2S2", "space_group": "C2", "property": "electronic permittivity and Born charges", "method": {"name": "HSE06 perturbation theory, with the ions held, on the structure from r²SCAN+rVV10, in its magnetic order and averaged over that order's domains", "program": "dft", "known_error": "In our tests of HSE06 on 15 magnetic insulators, beside four in which it gave no value or didn't finish, the electronic permittivity was typically 6% from the measured one, and no crystal's mean error was much over 10%, except in two compounds of Eu, whose values were 20 and 51% too high."}, "notes": ["The indices and the reflectance, at normal incidence, hold well below the gap and above the vibrations, and the polarisability is by Clausius and Mossotti's relation. A single permittivity is a mean over directions, and the single index and the reflectance follow from the mean electronic permittivity. The principal indices are listed lowest first, and the birefringence is their spread.", "Tensors have x along a and y in the plane of a and b, and a Born tensor is that of the atom at its site's listed position, with a row for each direction of the field. An element's sites are numbered in the structure's order.", "The structure's stability wasn't tested in HSE06.", "The remaining notes are on the crystal's structure and ground state.", "Without a U, the gap in r²SCAN+rVV10 of a compound with moments on an open d shell can be several times too narrow.", "r²SCAN+rVV10 can choose the wrong magnetic order, or give one to a crystal that really has none."], "caution": "Some of these results are doubtful; see the notes after them.", "structure": {"cell": {"a": 7.992, "b": 11.298, "c": 5.648, "beta": 134.29}, "sites": [["Mn", "2a", 0, 0, 0], ["In", "2a", 0, 0.5073, 0], ["In", "2b", 0, 0.2605, 0.5], ["Se", "4c", 0.2313, 0.6422, 0.5153], ["S", "4c", 0.2381, 0.8789, 0.9806]], "relaxed_in": "r²SCAN+rVV10", "starting_structure": "a calculated one from the Open Quantum Materials Database"}, "values": {"electronic_permittivity": 5.75, "refractive_index": 2.4, "principal_refractive_indices": [2.381, 2.394, 2.419], "birefringence": 0.038, "reflectance_below_the_gap": 0.169, "electronic_polarisability_Å3_per_formula_unit": 26.7, "electronic_permittivity_tensor": [[5.85, 0, 0.01], [0, 5.73, 0], [0.01, 0, 5.67]], "born_charges_e": [{"site": "Mn", "mean": 1.89, "tensor": [[2.02, 0, -0.3], [0, 1.68, 0], [0.49, 0, 1.96]]}, {"site": "In1", "mean": 2.8, "tensor": [[2.81, 0, 0.49], [0, 2.72, 0], [-0.6, 0, 2.89]]}, {"site": "In2", "mean": 2.82, "tensor": [[2.63, 0, -0.28], [0, 3.27, 0], [0.28, 0, 2.55]]}, {"site": "Se", "mean": -1.72, "tensor": [[-1.34, -0.71, -0.06], [-0.48, -1.72, -0.05], [-0.13, -0.01, -2.11]]}, {"site": "S", "mean": -2.03, "tensor": [[-2.39, -0.02, 0.11], [-0.12, -2.12, 0.59], [0.04, 0.57, -1.59]]}]}, "ground_state": {"method": "r²SCAN+rVV10", "program": "dft", "energy_above_hull_meV_per_atom": 37, "magnetic_order": "antiferromagnetic"}, "notes_on_the_results": {"notes": ["Those differ slightly, which adds to the error of any difference between the runs, and can by itself fail a check.", "The field's first k-mesh was too coarse, so HSE06's response is from a finer one."]}, "run_times": {"this_property": ["HSE06 single point (14 atoms, 12 k-points, spin-polarised): 32 s on 16 vCPUs (AMD EPYC).", "HSE06 DFPT permittivity and Born charges with their ground state (14 atoms, 12 k-points, spin-polarised): 24 min on 32 vCPUs (AMD EPYC).", "PBEsol+U single point (14 atoms, 32 k-points, spin-polarised): 25 s on 4 vCPUs (AMD EPYC).", "PBEsol+U single point (14 atoms, 120 k-points, spin-polarised): 23 s on 16 vCPUs (AMD EPYC).", "PBEsol+U single point with band energies, 2 runs (14 atoms, 120 k-points, spin-polarised): 23 s (bands at 15 k-points) and 40 s (bands at 110 k-points) on 16 vCPUs (AMD EPYC).", "PBEsol+U DFPT permittivity and Born charges with their ground state (14 atoms, 12 k-points, spin-polarised): 91 s on 16 vCPUs (AMD EPYC).", "PBEsol+U DFPT permittivity and Born charges with their ground state (14 atoms, 72 k-points, further k-points of its own for the field's response, spin-polarised): 3.0 min on 16 vCPUs (AMD EPYC).", "HSE06 DFPT permittivity and Born charges with their ground state (14 atoms, 60 k-points, further k-points of its own for the field's response, spin-polarised): 20 min on 32 vCPUs (AMD EPYC).", "Together these used 25 vCPU-hours."]}}